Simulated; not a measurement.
{"formula": "Pd15Zn4Sb", "space_group": "P4/mmm", "property": "orbital make-up of the electronic states", "method": {"name": "r²SCAN, with Löwdin's projections of the states", "program": "our DFT code", "known_error": "In our tests on 61 crystals, our DFT code and VASP agreed within 0.05 eV on a centre and 1 point on a share nine times in ten, but another choice of orbitals often changes a share by 10 to 60% of itself, and typically moves a centre by 0.1 eV, or by 0.3 for an early metal's d and 0.7 for a metal's p."}, "notes": ["Our DFT code projects the states on free atoms' orbitals, made orthogonal by Löwdin's method, and our own script averages over energy, so counts and shares are approximate.", "A shell's centre is the mean energy of the middle 80% of its filled states, over all its element's atoms, and its marks are the means around their 10% and 90% points. Its count includes its share of the bonds, so a formally empty shell has one too.", "In our tests against measurement (in arXiv:1505.05245 and arXiv:2007.11150), r²SCAN put the d states of Zn and Cd 1.6 to 3.2 eV too high.", "Energies are from the Fermi level, and states are counted down to −12 eV, or −17 for Zn 3d, Sb 5s and Sb 5p. A shell may have gaps between its marks, so its centre is a mean and needn't be a level. Weight in a distant band can pull a mark far out, and the centre too.", "Densities of states are of both spins, and are converged to about 5%, except beside narrow peaks and in dips. Those at the Fermi level are averaged over about 0.1 eV, so beside a steep edge they take in its tail.", "The rest of the states lies in shells that aren't named, such as most elements' outer s, or in no orbital, as between the atoms. Most metals' empty p shells aren't projected on, so their neighbours' counts and shares take in part of that weight.", "These states are calculated without spin–orbit coupling, which would split Sb 5p."], "values": {"filled_shells": {"Pd 4d": {"electrons_per_atom": 9.4, "centre_eV": -2.65, "lower_mark_eV": -4.7, "upper_mark_eV": -0.8}, "Zn 3d": {"electrons_per_atom": 10.0, "centre_eV": -6.99, "lower_mark_eV": -7.1, "upper_mark_eV": -6.4}, "Sb 5s": {"electrons_per_atom": 1.6, "centre_eV": -9.67, "lower_mark_eV": -11.5, "upper_mark_eV": -1.1}, "Sb 5p": {"electrons_per_atom": 3.0, "centre_eV": -4.87, "lower_mark_eV": -6.5, "upper_mark_eV": -1.5}}, "states_at_the_fermi_level_per_eV_per_atom": 0.88, "mean_states_per_eV_per_atom_in_ranges_from_the_fermi_level": {"−1.5 to 0 eV": 1.32, "−0.3 to 0 eV": 0.97, "0 to 0.3 eV": 0.64, "0 to 1.5 eV": 0.33}, "shares_at_the_fermi_level_percent": {"Pd 4d": 80, "Sb 5p": 2, "the rest": 17}, "states_at_the_fermi_level_per_eV_per_atom_of_its_element": {"Pd 4d": 0.94, "Zn 3d": 0.016, "Sb 5s": 0.049, "Sb 5p": 0.3}}, "structure": {"cell": {"a": 3.932, "c": 19.234}, "sites": [["Pd", "1a", 0, 0, 0], ["Pd", "2e", 0, 0.5, 0.5], ["Pd", "2g", 0, 0, 0.2052], ["Pd", "2g", 0, 0, 0.4023], ["Pd", "4i", 0, 0.5, 0.106], ["Pd", "4i", 0, 0.5, 0.3043], ["Zn", "2h", 0.5, 0.5, 0.2064], ["Zn", "2h", 0.5, 0.5, 0.4016], ["Sb", "1c", 0.5, 0.5, 0]], "relaxed_in": "r²SCAN", "starting_structure": "a calculated one from the Alexandria database"}, "ground_state": {"method": "r²SCAN", "program": "our DFT code", "energy_above_hull_meV_per_atom": 51, "magnetic_order": "none"}, "notes_on_the_results": {"notes": ["Within 1.5 eV of the Fermi level the density of states, per eV and atom and averaged over about 0.1 eV, is highest (2.30) at the lower end of that range. Within 1.5 eV of the Fermi level it is lowest (0.21) at +0.95 eV."]}, "run_times": {"this_property": ["Our DFT code, r²SCAN single point with density of states (20 atoms, 243 k-points, 1,156-point k-mesh for the density of states): 99 s on 16 vCPUs (Intel Xeon)."]}}